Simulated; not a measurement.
{"formula": "Hf3Ru2Au", "space_group": "P4/mmm", "property": "orbital make-up of the electronic states", "method": {"name": "r²SCAN, with Löwdin's projections of the states", "program": "our DFT code", "known_error": "In our tests on 61 crystals, our DFT code and VASP agreed within 0.05 eV on a centre and 1 point on a share nine times in ten, but another choice of orbitals often changes a share by 10 to 60% of itself, and typically moves a centre by 0.1 eV, or by 0.3 for an early metal's d and 0.7 for a metal's p."}, "notes": ["Our DFT code projects the states on free atoms' orbitals, made orthogonal by Löwdin's method, and our own script averages over energy, so counts and shares are approximate.", "A shell's centre is the mean energy of the middle 80% of its filled states, over all its element's atoms, and its marks are the means around their 10% and 90% points. Its count includes its share of the bonds, so a formally empty shell has one too.", "Energies are from the Fermi level, and states are counted down to −12 eV, or −17 for Hf 5d. A shell may have gaps between its marks, so its centre is a mean and needn't be a level. Weight in a distant band can pull a mark far out, and the centre too.", "Densities of states are of both spins, and are converged to about 5%, except beside narrow peaks and in dips. Those at the Fermi level are averaged over about 0.1 eV, so beside a steep edge they take in its tail.", "The rest of the states lies in shells that aren't named, such as most elements' outer s, or in no orbital, as between the atoms. Most metals' empty p shells aren't projected on, so their neighbours' counts and shares take in part of that weight.", "These states are calculated without spin–orbit coupling, which would split Au 5d and Hf 5d."], "structure": {"cell": {"a": 3.213, "c": 10.317}, "sites": [["Hf", "1a", 0, 0, 0], ["Hf", "2g", 0, 0, 0.3164], ["Ru", "2h", 0.5, 0.5, 0.1595], ["Au", "1d", 0.5, 0.5, 0.5]], "relaxed_in": "r²SCAN", "starting_structure": "a calculated one from the Alexandria database"}, "values": {"filled_shells": {"Hf 5d": {"electrons_per_atom": 2.9, "centre_eV": -2.95, "lower_mark_eV": -5.5, "upper_mark_eV": -0.6}, "Ru 4d": {"electrons_per_atom": 7.4, "centre_eV": -2.92, "lower_mark_eV": -4.4, "upper_mark_eV": -1.6}, "Au 5d": {"electrons_per_atom": 9.5, "centre_eV": -5.43, "lower_mark_eV": -6.3, "upper_mark_eV": -3.7}}, "states_at_the_fermi_level_per_eV_per_atom": 0.41, "mean_states_per_eV_per_atom_in_ranges_from_the_fermi_level": {"−1.5 to 0 eV": 0.45, "−0.3 to 0 eV": 0.48, "0 to 0.3 eV": 0.42, "0 to 1.5 eV": 0.8}, "shares_at_the_fermi_level_percent": {"Hf 5d": 61, "Ru 4d": 15, "Au 5d": 5, "the rest": 19}, "states_at_the_fermi_level_per_eV_per_atom_of_its_element": {"Hf 5d": 0.5, "Ru 4d": 0.19, "Au 5d": 0.12}}, "ground_state": {"method": "r²SCAN", "program": "our DFT code", "energy_above_hull_meV_per_atom": 65, "magnetic_order": "none"}, "notes_on_the_results": {"notes": ["Within 1.5 eV of the Fermi level the density of states, per eV and atom and averaged over about 0.1 eV, is highest (1.17) at the upper end of that range. Within 1.5 eV of the Fermi level it is lowest (0.35) at −0.80 eV."]}, "run_times": {"this_property": ["Our DFT code, r²SCAN single point with density of states (6 atoms, 484 k-points, 2,800-point k-mesh for the density of states): 40 s on 4 vCPUs (AMD EPYC)."]}}